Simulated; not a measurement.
{"formula": "SrCaSn(PO4)2", "space_group": "P2_1/m", "property": "effective masses", "method": {"name": "r²SCAN without spin–orbit coupling or phonons, as the bare bands' conductivity masses, averaged over each edge's carriers at 300 K", "program": "The DFT code and BoltzTraP2 26.3.1", "known_error": "We have no test on bands as narrow as its holes', whose masses depend strongly on the functional, and whose real carriers often hop as small polarons, while in our tests the electrons' masses of 12 semiconductors were 8% off HSE06's."}, "notes": ["The layers lie in the ab plane.", "A carrier's mass is the harmonic mean over directions.", "The distance to the next band is the least at one k-point, among the states within 0.1 eV of the edge.", "Values are capped at 50 mₑ. A heavier mass is only rough, and the interpolation's noise can make it far too light.", "Coordinates of k are in the reciprocal axes of the conventional cell.", "The remaining notes are on the crystal's structure and ground state.", "The gap in r²SCAN is typically 20 to 30% too narrow, by our tests."], "caution": "Some of these results are doubtful; see the notes after them.", "values": {"electron_mass_mₑ": 1.9, "electron_masses_by_direction_mₑ": {"along b": 1.1, "along a": 1.6, "normal to the ab plane": "over 50"}, "electron_mass_within_layers_mₑ": 1.3, "electron_density_of_states_mass_mₑ": 4.5, "effective_density_of_conduction_states_at_300_K_per_cm3": 2.4e+20, "conduction_bottom_at": "zone-boundary point k = (0.5, 0.5, −0.5)", "distance_to_the_next_conduction_band_eV": 0.0, "hole_mass_mₑ": 12, "hole_masses_by_direction_mₑ": {"along b": 4.2, "at 4° from c": "over 50", "at 4° from the normal to the bc plane": "over 50"}, "hole_mass_within_layers_mₑ": 8.1, "hole_density_of_states_mass_mₑ": 17, "effective_density_of_valence_states_at_300_K_per_cm3": 1.8e+21, "valence_top_at": "zone-boundary point k = (0, 0.5, 0)", "distance_to_the_next_valence_band_eV": 0.0}, "structure": {"cell": {"a": 6.633, "b": 5.349, "c": 11.044, "beta": 106.62}, "sites": [["Sr", "2e", 0.2204, 0.25, 0.4533], ["Ca", "2e", 0.5891, 0.25, 0.8012], ["Sn", "2e", 0.857, 0.25, 0.1258], ["P", "2e", 0.0153, 0.25, 0.7379], ["P", "2e", 0.5936, 0.25, 0.3076], ["O", "2e", 0.2466, 0.25, 0.8149], ["O", "2e", 0.4737, 0.25, 0.1661], ["O", "2e", 0.8314, 0.25, 0.3124], ["O", "2e", 0.9683, 0.25, 0.5951], ["O", "4f", 0.0966, 0.5206, 0.2195], ["O", "4f", 0.4593, 0.5163, 0.6271]], "relaxed_in": "r²SCAN", "starting_structure": "a calculated one from the Materials Project"}, "ground_state": {"method": "r²SCAN", "program": "dft", "energy_above_hull_meV_per_atom": 34, "magnetic_order": "none"}, "notes_on_the_results": {"notes": ["Electrons, whose edge lies at the zone-boundary point k = (0.5, 0.5, −0.5): 1.06 mₑ along b, 1.59 along a and 300 normal to the ab plane, with a harmonic mean of 1.90. Within the layers the mass runs from 1.06 mₑ along b to 1.59 along a, with a harmonic mean of 1.27. Their density-of-states mass, with all bands and valleys, is 4.51 mₑ. Two bands meet at the edge, to within 5 meV.", "Holes, whose edge lies at the zone-boundary point k = (0, 0.5, 0): 4.17 mₑ along b, 74 at 4° from c and 190 at 4° from the normal to the bc plane, with a harmonic mean of 11.6. Within the layers the mass runs from 4.17 mₑ along b to 160 along a, with a harmonic mean of 8.13, or 7.71 with the heavier counted as 50. Their density-of-states mass, with all bands and valleys, is 17.4 mₑ. Two bands meet at the edge, to within 5 meV.", "HSE06 puts the valence top at zone-boundary point k = (0.5, 0.5, −0.5), so the holes' masses may differ from these.", "The remaining notes are on the crystal's structure and ground state.", "The crystal's relaxation began in space group P-1 with 26 atoms in the primitive cell, and ended within 0.03 Å of the higher symmetry of space group P2_1/m."]}, "run_times": {"this_property": ["r²SCAN single point with band energies, 6 runs (26 atoms, 30 k-points): from 7 s (bands at 1 k-point) to 33 s (bands at 299 k-points) on 16 vCPUs (AMD EPYC), summing to 2.2 min.", "BoltzTraP2, band interpolation and Boltzmann transport (26 atoms, 7 bands, 608 irreducible k-points): 11 s on 4 vCPUs (AMD EPYC).", "Together these used 37 vCPU-minutes."]}}